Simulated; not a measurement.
{"formula": "Cs2ZrTe3", "space_group": "Cmcm", "property": "Bader charges", "method": {"name": "r²SCAN+rVV10, with Bader's analysis of the density", "program": "our DFT code", "known_error": "In our tests on over 100 crystals, our DFT code's and VASP's mean charges of an element differed by 0.01 e in the median, and by about 0.3 e at most, in perchlorates, where our DFT code's match a calculation with all the electrons."}, "notes": ["A Bader charge is not an oxidation state: in a salt it's usually smaller, and in an alloy it also counts how the atoms share the space.", "Our own script averages the atoms' charges, and gives any maximum of the density on a bond between two like atoms of a non-metal or metalloid to those atoms.", "The values leave out spin–orbit coupling.", "The remaining notes are on the crystal's structure and ground state.", "Without spin–orbit coupling, a narrow gap in r²SCAN+rVV10 of a compound of Sb, Te, Hg or Tl can be too wide as well as too narrow."], "values": {"mean_charges_e": {"Cs": 0.78, "Zr": 1.75, "Te": -1.11}, "mean_basin_volumes_Å3": {"Cs": 41.9, "Zr": 16.7, "Te": 54.8}}, "structure": {"cell": {"a": 13.583, "b": 10.217, "c": 7.634}, "sites": [["Cs", "8g", 0.1506, 0.1705, 0.25], ["Zr", "4c", 0, 0.582, 0.25], ["Te", "4c", 0, 0.8465, 0.25], ["Te", "8e", 0.3551, 0, 0]], "relaxed_in": "r²SCAN+rVV10", "starting_structure": "a calculated one, made by putting other elements into a structure from the Materials Project or the Crystallography Open Database and relaxing it with the learned potential PET-OMat"}, "ground_state": {"method": "r²SCAN+rVV10", "program": "our DFT code", "energy_above_hull_meV_per_atom": 0, "magnetic_order": "none"}, "run_times": {"this_property": ["Our DFT code, r²SCAN+rVV10 single point with Bader charges (12 atoms, 105 k-points): 15 s on 16 vCPUs (Intel Xeon)."]}}